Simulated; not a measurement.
{"material": "amorphous SiO₂/largely crystalline HfO₂ with an oxide layer of 75% Ba and 25% Nb", "family": "dipole layers between amorphous silica and largely crystalline hafnia", "design": {"dopant": "Nb", "codopant": "Ba", "share": 75}, "added_cations_1e14_per_cm2": {"Ba": 5.44, "Nb": 1.81}, "method": "Learned potentials made this structure. NEP89 quenched the two films, and PET-MAD relaxed them, and then, with every mass set to 25 u, melted the middle of the stack at 5000 K, held it at 3200 K for 4.5 ps, cooled it to 1400 K in 9 ps and then to 100 K, and relaxed it. r²SCAN at 500 eV (PAW, Γ point, dipole correction) then relaxed it for up to 12 steps, towards 0.12 eV/Å. Atoms tagged 0 stayed where the potentials put them, and those tagged 2 moved as one body. The undoped stacks' and crystalline oxides' values were calculated beforehand in the DFT code, with the same PAW files. A threshold shift is the vacuum step of a blank, which is the same stack with a layer of HfO₂, less this stack's.", "check_against_measurements": "This method missed its check: for six elements, differences between mean shifts were 0.32 V off, where 0.25 was allowed and predicting no change gives 0.44. That supports a large change's direction, and not its size. The other quantities are unchecked. No measured shift was compared for Ba. No measured shift was compared for Nb.", "limits": "There is no silicon channel, gate metal or fixed charge, and the layer was put at the interface by hand. The potentials have no explicit long-range electrostatics. PET-MAD's energies favour large dipoles more than r²SCAN's do, so it probably exaggerates differences between layers. The slab's free faces can set its gap. The melt's height is fixed by an assumed volume for each oxide, which the added thickness mostly repeats.", "note": "This is one small glass. Its step scatters from glass to glass by 0.6 to 1.2 V, depending on the layer, so only the mean of many is a prediction. A state's shares are as the DFT code divides it among the atoms, and another division would give other shares.", "zero_of_the_shifts": "The blank only adds HfO₂ to HfO₂, which should shift nothing, yet its vacuum step lies 0.26 ± 0.05 V from that of the stack with no layer, for an unknown cause. So the zero of these shifts is unsure by about that much, and those from the blank were mostly more negative than the measured ones.", "threshold_shift_of_all_cells_V": {"mean": -1.18, "standard_error": 0.075, "cells": 127, "mean_from_the_stack_with_no_layer": -0.92}, "r2SCAN": {"vacuum_step_hafnia_less_silica_eV": 1.634, "slab_gap_eV": 2.35, "highest_filled_state_shares": {"Si": 0.0, "O": 0.94, "Hf": 0.05, "Ba": 0.0, "Nb": 0.0}, "lowest_empty_state_shares": {"Si": 0.26, "O": 0.67, "Hf": 0.0, "Ba": 0.06, "Nb": 0.0}, "threshold_shift_V": -3.235, "largest_force_left_eV_per_angstrom": 0.315, "dopants": {"Ba": {"effective_coordination_number": 5.36, "oxygen_bond_angstrom": 2.676, "share_of_its_oxygens_on_Si": 0.43, "share_of_its_oxygens_on_Hf": 0.54}, "Nb": {"effective_coordination_number": 4.31, "oxygen_bond_angstrom": 1.902, "share_of_its_oxygens_on_Si": 0.1, "share_of_its_oxygens_on_Hf": 0.7}}, "Si_O_Si_bridges": 43, "oxygens_on_one_Si": 9, "O_O_bonds": 0}, "structure_from_the_learned_potentials": {"cell_angstrom": [10.5, 10.5, 30.0], "elements": "Si Si Si Si O Si O O O O O O O O Si O Si O O O O Si Si O Si O Si Si O Si O Si O O Si O O Si Si O Si O O O Si O Si O O O O O O O O Si O O O Si O O O O O O Si O O O Si O O O O Hf Hf Hf O O Hf O Hf O Hf O O Hf O O Hf Hf O O Hf Hf O O Hf Hf O O O O Hf O O Hf O Hf O O Hf O O O O O O O Hf O O O O Hf Hf O O O O O Hf Hf O O O O O O O O Hf Hf Ba Ba Ba O O Nb O O Ba O O O O Ba O O Nb O Ba", "tags": "1011010101001010100110011001000000101001000111001101111100101101010111101222222221111221111221211111112211122121212122121112112122111222121222221111111111111111111", "positions_angstrom": [[4.784, 1.28, 11.212], [0.029, 0.477, 6.37], [2.166, 5.124, 10.839], [2.06, 2.088, 10.128], [0.359, 4.674, 5.731], [9.523, 2.607, 11.226], [9.82, 3.483, 7.753], [2.39, 0.56, 18.954], [0.684, 6.24, 7.941], [7.157, 9.421, 12.181], [0.181, 1.954, 5.719], [3.672, 9.9, 8.022], [8.461, 10.013, 9.889], [10.15, 7.222, 5.742], [4.6, 3.824, 9.64], [7.643, 7.976, 5.82], [10.324, 6.121, 9.308], [6.54, 6.491, 7.618], [8.519, 3.264, 5.45], [5.217, 0.199, 10.019], [1.454, 8.105, 11.954], [5.299, 6.483, 8.63], [2.772, 0.63, 7.421], [2.592, 4.943, 12.376], [8.392, 10.18, 11.54], [7.267, 3.893, 7.672], [9.726, 9.904, 8.891], [3.854, 5.707, 13.374], [4.418, 3.445, 8.121], [9.18, 8.419, 6.246], [9.658, 9.838, 5.571], [4.358, 3.107, 6.551], [4.987, 6.878, 5.539], [2.139, 1.494, 8.649], [9.209, 3.649, 16.391], [1.559, 10.446, 6.579], [3.866, 7.304, 12.68], [0.732, 6.16, 6.311], [6.57, 6.749, 6.03], [5.297, 7.996, 9.306], [3.713, 6.039, 6.202], [9.44, 8.628, 7.866], [3.912, 6.239, 7.806], [5.286, 2.76, 10.583], [4.42, 9.428, 9.413], [3.246, 5.524, 14.803], [8.556, 4.02, 8.627], [9.779, 0.637, 7.815], [5.332, 1.117, 12.651], [8.99, 4.463, 15.018], [2.232, 6.563, 5.809], [0.561, 2.222, 10.634], [5.341, 5.293, 9.773], [9.715, 9.336, 12.073], [8.565, 3.155, 9.984], [0.225, 8.63, 11.067], [7.074, 5.351, 5.379], [8.817, 5.601, 8.95], [9.652, 3.609, 12.414], [9.993, 3.36, 6.142], [10.014, 7.355, 10.323], [3.109, 1.41, 11.119], [3.708, 4.437, 5.854], [0.56, 9.639, 9.805], [3.584, 1.677, 6.462], [5.347, 5.266, 12.98], [7.146, 3.866, 6.048], [2.838, 6.517, 10.367], [3.388, 9.048, 10.602], [8.705, 1.268, 11.77], [2.943, 7.766, 11.445], [5.812, 2.971, 5.817], [0.74, 2.942, 20.726], [0.679, 6.726, 24.568], [7.683, 6.725, 24.561], [4.182, 0.106, 23.09], [5.931, 2.771, 24.191], [7.682, 0.108, 23.092], [5.932, 4.242, 22.798], [9.434, 6.77, 22.605], [9.431, 2.77, 24.197], [4.144, 0.386, 20.927], [4.163, 9.684, 19.223], [9.511, 0.542, 18.923], [0.693, 9.658, 19.292], [5.933, 6.769, 22.605], [9.432, 4.242, 22.807], [7.691, 4.427, 19.33], [4.162, 8.206, 20.64], [7.728, 5.627, 21.004], [7.643, 9.691, 19.311], [7.682, 5.356, 23.088], [7.678, 3.918, 24.618], [1.933, 5.911, 18.718], [0.682, 5.358, 23.093], [6.377, 1.947, 17.329], [9.41, 5.778, 18.929], [7.662, 8.159, 20.716], [0.642, 4.35, 19.168], [2.448, 1.906, 20.52], [5.865, 0.726, 19.02], [5.92, 8.647, 18.901], [2.428, 1.522, 22.608], [2.431, 9.494, 22.807], [9.428, 1.825, 20.525], [0.668, 0.381, 20.95], [9.612, 2.049, 16.031], [0.68, 0.108, 23.094], [5.934, 1.519, 22.608], [5.884, 7.048, 20.441], [2.428, 6.773, 22.61], [8.955, 9.604, 15.316], [4.182, 5.357, 23.089], [0.497, 9.827, 17.155], [4.183, 6.723, 24.563], [2.222, 3.009, 18.515], [9.431, 9.493, 22.802], [4.182, 3.916, 24.616], [0.079, 4.318, 17.01], [5.932, 9.491, 22.801], [5.792, 2.014, 20.58], [7.641, 2.934, 20.823], [0.667, 5.591, 20.942], [0.681, 1.476, 24.568], [7.75, 0.373, 20.935], [9.399, 7.054, 20.5], [2.432, 2.77, 24.194], [2.025, 1.655, 15.698], [7.68, 9.167, 24.618], [0.678, 9.168, 24.619], [0.65, 8.142, 20.679], [2.426, 8.54, 18.907], [2.432, 6.983, 20.424], [2.43, 8.021, 24.195], [4.182, 9.165, 24.617], [0.682, 3.919, 24.621], [4.144, 5.76, 20.859], [7.682, 1.476, 24.567], [4.479, 2.618, 16.861], [4.181, 1.474, 24.562], [2.432, 4.243, 22.804], [9.431, 1.522, 22.611], [5.932, 8.019, 24.191], [9.431, 8.02, 24.191], [5.991, 10.029, 14.757], [1.057, 3.655, 14.428], [6.92, 6.976, 11.784], [2.881, 3.779, 10.062], [6.576, 1.703, 15.382], [9.427, 0.219, 16.633], [6.332, 5.93, 18.852], [4.075, 2.969, 20.68], [4.166, 4.944, 17.904], [4.088, 10.466, 17.115], [0.658, 5.083, 10.286], [7.776, 3.563, 17.188], [9.373, 8.508, 18.863], [10.441, 7.054, 16.899], [9.404, 3.248, 19.103], [7.587, 0.133, 17.332], [2.974, 1.524, 17.204], [6.041, 3.267, 18.914], [7.105, 3.237, 13.598]]}, "structure_after_r2SCAN": {"cell_angstrom": [10.5, 10.5, 30.0], "elements": "Si Si Si Si O Si O O O O O O O O Si O Si O O O O Si Si O Si O Si Si O Si O Si O O Si O O Si Si O Si O O O Si O Si O O O O O O O O Si O O O Si O O O O O O Si O O O Si O O O O Hf Hf Hf O O Hf O Hf O Hf O O Hf O O Hf Hf O O Hf Hf O O Hf Hf O O O O Hf O O Hf O Hf O O Hf O O O O O O O Hf O O O O Hf Hf O O O O O Hf Hf O O O O O O O O Hf Hf Ba Ba Ba O O Nb O O Ba O O O O Ba O O Nb O Ba", "tags": "1011010101001010100110011001000000101001000111001101111100101101010111101222222221111221111221211111112211122121212122121112112122111222121222221111111111111111111", "positions_angstrom": [[4.7, 1.267, 11.211], [0.029, 0.477, 6.37], [2.092, 5.136, 10.83], [1.999, 2.098, 10.13], [0.359, 4.674, 5.731], [9.467, 2.633, 11.243], [9.82, 3.483, 7.753], [1.309, 1.861, 18.831], [0.684, 6.24, 7.941], [7.061, 9.48, 12.086], [0.181, 1.954, 5.719], [3.672, 9.9, 8.022], [8.465, 10.058, 9.859], [10.15, 7.222, 5.742], [4.561, 3.836, 9.652], [7.643, 7.976, 5.82], [10.308, 6.128, 9.308], [6.54, 6.491, 7.618], [8.519, 3.264, 5.45], [5.168, 0.219, 10.016], [1.43, 8.157, 11.959], [5.299, 6.483, 8.63], [2.772, 0.63, 7.421], [2.345, 5.028, 12.397], [8.329, 10.191, 11.518], [7.267, 3.893, 7.672], [9.726, 9.904, 8.891], [3.559, 5.782, 13.422], [4.418, 3.445, 8.121], [9.18, 8.419, 6.246], [9.658, 9.838, 5.571], [4.358, 3.107, 6.551], [4.987, 6.878, 5.539], [2.139, 1.494, 8.649], [8.096, 5.039, 16.009], [1.559, 10.446, 6.579], [3.809, 7.328, 12.641], [0.732, 6.16, 6.311], [6.57, 6.749, 6.03], [5.263, 8.019, 9.217], [3.713, 6.039, 6.202], [9.44, 8.628, 7.866], [3.912, 6.239, 7.806], [5.227, 2.753, 10.593], [4.423, 9.42, 9.41], [2.801, 6.004, 14.776], [8.556, 4.02, 8.627], [9.779, 0.637, 7.815], [5.167, 1.119, 12.677], [7.973, 5.643, 14.494], [2.232, 6.563, 5.809], [0.503, 2.249, 10.619], [5.304, 5.288, 9.76], [9.655, 9.335, 12.066], [8.528, 3.148, 9.966], [0.196, 8.662, 11.072], [7.074, 5.351, 5.379], [8.817, 5.601, 8.95], [9.535, 3.684, 12.387], [9.993, 3.36, 6.142], [10.075, 7.38, 10.284], [3.037, 1.399, 11.101], [3.708, 4.437, 5.854], [0.552, 9.672, 9.809], [3.584, 1.677, 6.462], [4.973, 5.133, 13.11], [7.146, 3.866, 6.048], [2.762, 6.523, 10.342], [3.357, 9.046, 10.563], [8.691, 1.278, 11.751], [2.901, 7.778, 11.411], [5.812, 2.971, 5.817], [-0.369, 4.336, 20.463], [-0.438, 8.129, 24.358], [6.566, 8.129, 24.351], [3.066, 1.51, 22.88], [4.815, 4.175, 23.981], [6.565, 1.512, 22.882], [4.815, 5.645, 22.588], [8.317, 8.174, 22.395], [8.314, 4.174, 23.987], [3.069, 1.789, 20.726], [3.052, 11.014, 19.062], [8.43, 1.912, 18.717], [-0.413, 11.035, 19.171], [4.816, 8.173, 22.395], [8.316, 5.646, 22.597], [6.616, 5.827, 19.1], [3.053, 9.565, 20.442], [6.622, 7.019, 20.767], [6.539, 11.05, 19.146], [6.566, 6.76, 22.878], [6.561, 5.322, 24.408], [0.835, 7.215, 18.484], [-0.435, 6.762, 22.883], [5.318, 3.256, 17.088], [8.34, 7.146, 18.705], [6.55, 9.538, 20.511], [-0.506, 5.69, 18.912], [1.342, 3.266, 20.336], [4.779, 2.053, 18.781], [4.826, 9.987, 18.667], [1.312, 2.926, 22.398], [1.314, 10.898, 22.597], [8.307, 3.233, 20.319], [-0.453, 1.791, 20.76], [8.506, 3.411, 15.765], [-0.437, 1.512, 22.884], [4.817, 2.922, 22.398], [4.78, 8.398, 20.228], [1.311, 8.177, 22.4], [7.934, 11.088, 15.109], [3.065, 6.761, 22.879], [-0.509, 11.248, 16.996], [3.067, 8.127, 24.354], [0.968, 4.253, 18.134], [8.314, 10.897, 22.592], [3.066, 5.32, 24.406], [-1.099, 5.789, 16.643], [4.816, 10.895, 22.591], [4.711, 3.369, 20.348], [6.554, 4.344, 20.617], [-0.45, 6.968, 20.702], [-0.436, 2.88, 24.358], [6.628, 1.784, 20.706], [8.301, 8.42, 20.304], [1.315, 4.174, 23.984], [0.954, 2.754, 15.456], [6.564, 10.571, 24.408], [-0.438, 10.572, 24.409], [-0.459, 9.52, 20.515], [1.278, 9.839, 18.706], [1.318, 8.316, 20.23], [1.314, 9.425, 23.985], [3.066, 10.569, 24.408], [-0.435, 5.322, 24.411], [3.032, 7.12, 20.624], [6.565, 2.88, 24.357], [3.364, 3.751, 16.782], [3.064, 2.878, 24.353], [1.315, 5.647, 22.595], [8.314, 2.926, 22.401], [4.815, 9.423, 23.981], [8.314, 9.424, 23.981], [4.947, 10.848, 15.228], [0.299, 4.851, 14.393], [6.731, 7.072, 12.847], [2.85, 3.794, 10.076], [5.329, 2.69, 15.228], [8.408, 1.612, 16.506], [5.215, 7.278, 18.627], [2.964, 4.34, 20.262], [3.074, 6.078, 17.864], [2.894, 11.592, 16.964], [0.606, 5.041, 10.241], [6.648, 4.974, 16.757], [8.294, 9.886, 18.674], [9.776, 8.52, 16.864], [8.267, 4.58, 18.796], [6.556, 1.414, 17.16], [1.827, 2.709, 17.015], [5.058, 4.581, 18.662], [6.83, 3.189, 13.4]]}, "run_times": ["melt and quench of 2 cells with the learned potential PET-MAD, 64 runs (163 atoms): 2,901 to 10,385 s each on 4 vCPUs (AMD EPYC, Intel Xeon).", "r²SCAN relaxation, 127 runs (163 atoms): 127 to 1,508 s each on 16 vCPUs (AMD EPYC, Intel Xeon).", "HSE06 single point, 4 runs (163 atoms): 476 to 915 s each on 16 vCPUs (AMD EPYC, Intel Xeon)."]}